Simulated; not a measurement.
{"formula": "NdAlO3", "space_group": "R-3c", "property": "orbital make-up of the electronic states", "method": {"name": "r²SCAN, with Löwdin's projections of the states", "program": "our DFT code", "known_error": "In our tests on 61 crystals, our DFT code and VASP agreed within 0.05 eV on a centre and 1 point on a share nine times in ten, but another choice of orbitals often changes a share by 10 to 60% of itself, and typically moves a centre by 0.1 eV, or by 0.3 for an early metal's d and 0.7 for a metal's p."}, "notes": ["Our DFT code projects the states on free atoms' orbitals, made orthogonal by Löwdin's method, and our own script averages over energy, so counts and shares are approximate.", "A shell's centre is the mean energy of the middle 80% of its filled states, over all its element's atoms, and its marks are the means around their 10% and 90% points. Its count includes its share of the bonds, so a formally empty shell has one too.", "What a shell has below the lowest energy that is counted, as in the 2s bands of N, O and F, is left out, so its count can be short.", "Energies are from the valence-band top, and states are counted down to −12 eV. A shell may have gaps between its marks, so its centre is a mean and needn't be a level. Weight in a distant band can pull a mark far out, and the centre too.", "The shares of the highest filled and the lowest empty state are means over any states that are degenerate with them. Those within 0.3 eV can differ, since a flatter band nearby can outweigh that state.", "The rest of the states lies in shells that aren't named, such as most elements' outer s, or in no orbital, as between the atoms. Most metals' empty p shells aren't projected on, so their neighbours' counts and shares take in part of that weight.", "The d shell of Nd is wide enough to take in part of the neighbours' states, so its weight in the filled states can be too high.", "The remaining notes are on the crystal's structure and ground state.", "Nd is calculated as trivalent, with its 4f electrons held in the core, so their moment and levels are left out. Its PAW file is pslibrary's, regenerated with an added f projector that was set by agreement with VASP.", "The gap in r²SCAN is usually too narrow, but the 4f levels that are left out, above all Pr's and Tb's, can really lie inside a wide gap, and make the real one narrower still."], "structure": {"cell": {"a": 5.335, "c": 12.914}, "sites": [["Nd", "6a", 0, 0, 0.25], ["Al", "6b", 0, 0, 0], ["O", "18e", 0.4514, 0, 0.25]], "relaxed_in": "r²SCAN", "starting_structure": "a calculated one from the Materials Project"}, "values": {"filled_shells": {"Nd 5d": {"electrons_per_atom": 1.2, "centre_eV": -2.6, "lower_mark_eV": -4.7, "upper_mark_eV": -0.7}, "Al 3p": {"electrons_per_atom": 0.6, "centre_eV": -3.9, "lower_mark_eV": -5.4, "upper_mark_eV": -1.9}, "O 2p": {"electrons_per_atom": 5.0, "centre_eV": -2.18, "lower_mark_eV": -4.8, "upper_mark_eV": -0.4}}, "shares_within_0.3_eV_of_the_valence_band_top_percent": {"O 2p": 94, "Nd 5d": 3, "the rest": 2}, "shares_within_0.3_eV_of_the_conduction_band_bottom_percent": {"Nd 5d": 84, "O 2p": 9, "the rest": 7}, "shares_of_the_highest_filled_state_percent": {"O 2p": 93, "Nd 5d": 6, "the rest": 1}, "shares_of_the_lowest_empty_state_percent": {"Nd 5d": 82, "O 2p": 11, "the rest": 6}}, "ground_state": {"method": "r²SCAN", "program": "our DFT code", "energy_above_hull_meV_per_atom": 0, "magnetic_order_without_4f_moments": "none"}, "run_times": {"this_property": ["Our DFT code, r²SCAN single point with density of states (10 atoms, 6×6×6 k-mesh, 13×13×13 k-mesh for the density of states): 8 s on 16 vCPUs (AMD EPYC)."]}}